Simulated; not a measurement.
{"material": "Al(001) on HfSi₂(111) (C49 structure)", "family": "metal films on silicides and a germanide", "design": {"metal": "Al(001)", "substrate": "HfSi2(111)"}, "interface": "Al(001) on HfSi₂(111) (C49 structure)", "metal_structure": "fcc", "model": "A clean film on a clean face, at 0 K. It is strained to a common cell with at least six of its atoms to a layer, and never to a smaller one or a multiple of that, even where the two lattices match, so it usually meets the face at many different sites. The work of adhesion is the work to part them, or twice the metal's surface energy if that is less. The contact angle follows from it by the Young–Dupré equation.", "method": "r²SCAN+rVV10 with PAW at 450 eV, in the DFT code. The learned potential PET-MAD searched for the face's reconstruction and the film's placing, and DFT relaxed the lowest that it found, with the ceramic's lower half held and the film's outer layers rigid. There is no dipole correction. Each material's crystal and surface energy, and an insulator's band edges, were calculated once beforehand, and aren't among this design's timed runs.", "check_against_measurements": {"summary": "No measurement of wetting was found for these crystals, so the values are unchecked. On insulating oxides and halides, the same method's changes were 0.73 J/m² off, against 0.84 for predicting none.", "properties": {}}, "work_of_adhesion_J_per_m2": 1.91, "work_to_part_J_per_m2": 1.91, "work_to_part_before_sides_relax_J_per_m2": 2.24, "work_to_part_by_PET_MAD_J_per_m2": 1.65, "contact_angle_degrees": 53, "metal_surface_energy_J_per_m2": 1.2, "ceramic_surface_energy_mean_of_both_faces_J_per_m2": 1.94, "first_layer_above_highest_ceramic_atom_angstrom": 1.79, "first_layer_to_nearest_ceramic_atom": {"Al–Si": {"least_angstrom": 2.41, "mean_angstrom": 2.58}, "Al–Hf": {"least_angstrom": 2.86, "mean_angstrom": 3.51}}, "in_the_top_angstrom_of_a_cell_of_the_bare_face": "3 Si and 1 Hf", "area_angstrom2": 76.0, "film_principal_strains": [0.0181, -0.0616], "angle_as_laid_between_film_shortest_in_plane_bond_and_face_shortest_repeat_degrees": 32.5, "k_mesh": [4, 3, 1], "crystals": ["HfSi₂ is indexed in Cmcm, with a = 3.652 Å, b = 14.527 Å, c = 3.636 Å, as DFT relaxed it. It started from the Crystallography Open Database's entry 1538646, which PET-MAD relaxed first."], "structure_relaxed_by_PET_MAD": {"cell_angstrom": [[-7.489, 0.0, 0.0], [-1.78, -10.151, 0.0], [0.0, 0.0, 28.567]], "elements": ["Si", "Si", "Hf", "Hf", "Hf", "Hf", "Si", "Si", "Si", "Si", "Si", "Si", "Si", "Si", "Hf", "Hf", "Hf", "Hf", "Si", "Si", "Si", "Si", "Si", "Si", "Si", "Si", "Hf", "Hf", "Hf", "Hf", "Si", "Si", "Si", "Si", "Si", "Si", "Si", "Si", "Hf", "Hf", "Hf", "Hf", "Si", "Si", "Si", "Si", "Si", "Si", "Al", "Al", "Al", "Al", "Al", "Al", "Al", "Al", "Al", "Al", "Al", "Al", "Al", "Al", "Al", "Al", "Al", "Al", "Al", "Al", "Al", "Al", "Al", "Al", "Al", "Al", "Al", "Al", "Al", "Al", "Al", "Al", "Al", "Al", "Al", "Al", "Al", "Al", "Al", "Al"], "positions_angstrom": [[-0.157, -0.594, 5.5], [-1.047, -5.669, 5.5], [-1.383, -3.026, 5.962], [-2.273, -8.102, 5.962], [-6.069, -4.864, 6.672], [-6.96, -9.94, 6.672], [-6.262, -2.225, 6.435], [-7.152, -7.3, 6.435], [-3.069, -1.404, 7.382], [-3.959, -6.479, 7.382], [-3.539, -3.947, 7.366], [-4.429, -9.022, 7.366], [-7.697, -3.2, 8.247], [-8.587, -8.275, 8.247], [-0.556, -0.548, 8.323], [-1.446, -5.623, 8.323], [-5.132, -2.331, 9.064], [-6.022, -7.407, 9.064], [-6.242, -4.766, 9.253], [-7.132, -9.841, 9.253], [-3.073, -4.007, 9.964], [-3.964, -9.083, 9.964], [-2.636, -1.468, 9.966], [-3.526, -6.544, 9.966], [-6.911, -0.733, 10.735], [-7.803, -5.808, 10.736], [-0.575, -3.143, 10.933], [-1.47, -8.222, 10.925], [-5.122, -4.967, 11.668], [-6.019, -10.049, 11.671], [-5.457, -2.321, 11.778], [-6.336, -7.398, 11.755], [-2.187, -1.532, 12.498], [-3.082, -6.609, 12.466], [-2.642, -4.092, 12.475], [-3.558, -9.162, 12.476], [-6.964, -3.288, 13.532], [-7.833, -8.369, 13.502], [-7.156, -0.637, 13.35], [-8.024, -5.723, 13.347], [-4.207, -2.51, 14.135], [-5.152, -7.564, 14.134], [-5.509, -4.903, 14.514], [-6.412, -10.022, 14.499], [-2.045, -4.088, 14.924], [-2.908, -9.02, 14.878], [-1.541, -1.69, 15.009], [-2.601, -6.63, 14.914], [-14.005, -9.064, 16.816], [-10.23, -10.099, 17.044], [-7.966, -11.393, 16.197], [-12.578, -11.598, 16.8], [-10.01, -13.415, 17.006], [-8.322, -16.172, 16.608], [-14.35, -13.758, 16.766], [-12.03, -15.401, 17.042], [-8.741, -7.591, 16.872], [-11.769, -7.611, 16.873], [-6.535, -7.515, 19.043], [-10.307, -7.546, 19.079], [-8.399, -9.536, 18.95], [-12.191, -9.595, 18.893], [-10.252, -11.649, 19.13], [-8.338, -13.657, 19.051], [-14.111, -11.558, 18.964], [-12.188, -13.536, 18.954], [-10.18, -15.665, 18.925], [-14.001, -15.666, 18.838], [-14.027, -9.566, 21.073], [-10.282, -9.566, 21.073], [-8.392, -11.596, 21.073], [-12.136, -11.596, 21.073], [-10.246, -13.626, 21.073], [-8.355, -15.656, 21.073], [-13.99, -13.626, 21.073], [-12.1, -15.656, 21.073], [-8.429, -7.535, 21.073], [-12.173, -7.535, 21.073], [-6.556, -7.535, 23.067], [-10.301, -7.535, 23.067], [-8.41, -9.566, 23.067], [-12.155, -9.566, 23.067], [-10.264, -11.596, 23.067], [-8.373, -13.626, 23.067], [-14.009, -11.596, 23.067], [-12.118, -13.626, 23.067], [-10.227, -15.656, 23.067], [-13.972, -15.656, 23.067]]}, "structure_relaxed_by_DFT": {"cell_angstrom": [[-7.489, 0.0, 0.0], [-1.78, -10.151, 0.0], [0.0, 0.0, 28.567]], "elements": ["Si", "Si", "Hf", "Hf", "Hf", "Hf", "Si", "Si", "Si", "Si", "Si", "Si", "Si", "Si", "Hf", "Hf", "Hf", "Hf", "Si", "Si", "Si", "Si", "Si", "Si", "Si", "Si", "Hf", "Hf", "Hf", "Hf", "Si", "Si", "Si", "Si", "Si", "Si", "Si", "Si", "Hf", "Hf", "Hf", "Hf", "Si", "Si", "Si", "Si", "Si", "Si", "Al", "Al", "Al", "Al", "Al", "Al", "Al", "Al", "Al", "Al", "Al", "Al", "Al", "Al", "Al", "Al", "Al", "Al", "Al", "Al", "Al", "Al", "Al", "Al", "Al", "Al", "Al", "Al", "Al", "Al", "Al", "Al", "Al", "Al", "Al", "Al", "Al", "Al", "Al", "Al"], "positions_angstrom": [[-0.157, -0.594, 5.5], [-1.047, -5.669, 5.5], [-1.383, -3.026, 5.962], [-2.273, -8.102, 5.962], [-6.069, -4.864, 6.672], [-6.96, -9.94, 6.672], [-6.262, -2.225, 6.435], [-7.152, -7.3, 6.435], [-3.069, -1.404, 7.382], [-3.959, -6.479, 7.382], [-3.539, -3.947, 7.366], [-4.429, -9.022, 7.366], [-7.697, -3.2, 8.247], [-8.587, -8.275, 8.247], [-0.556, -0.548, 8.323], [-1.446, -5.623, 8.323], [-5.132, -2.331, 9.064], [-6.022, -7.407, 9.064], [-6.242, -4.766, 9.253], [-7.132, -9.841, 9.253], [-3.073, -4.007, 9.964], [-3.964, -9.083, 9.964], [-2.636, -1.468, 9.966], [-3.526, -6.544, 9.966], [-6.903, -0.722, 10.746], [-7.797, -5.796, 10.748], [-0.57, -3.139, 10.92], [-1.465, -8.214, 10.913], [-5.133, -4.95, 11.664], [-6.025, -10.028, 11.67], [-5.447, -2.3, 11.783], [-6.342, -7.377, 11.77], [-2.185, -1.521, 12.5], [-3.086, -6.592, 12.462], [-2.643, -4.087, 12.475], [-3.555, -9.164, 12.471], [-6.922, -3.283, 13.498], [-7.833, -8.356, 13.487], [-7.148, -0.634, 13.357], [-8.023, -5.716, 13.369], [-4.212, -2.502, 14.158], [-5.153, -7.565, 14.153], [-5.504, -4.888, 14.516], [-6.428, -10.02, 14.487], [-2.078, -4.089, 14.938], [-2.929, -9.031, 14.869], [-1.51, -1.679, 15.015], [-2.62, -6.619, 14.906], [-13.974, -9.063, 16.795], [-10.262, -9.997, 17.075], [-7.986, -11.371, 16.213], [-12.515, -11.619, 16.814], [-9.986, -13.48, 16.981], [-8.354, -16.147, 16.578], [-14.317, -13.737, 16.793], [-12.01, -15.423, 17.052], [-8.742, -7.614, 16.855], [-11.778, -7.566, 16.882], [-6.529, -7.531, 19.015], [-10.284, -7.562, 19.063], [-8.375, -9.554, 18.927], [-12.193, -9.614, 18.909], [-10.232, -11.661, 19.07], [-8.342, -13.66, 19.039], [-14.095, -11.608, 18.953], [-12.153, -13.555, 18.947], [-10.172, -15.674, 18.935], [-13.996, -15.676, 18.844], [-14.017, -9.585, 21.028], [-10.272, -9.585, 21.028], [-8.382, -11.615, 21.028], [-12.126, -11.615, 21.028], [-10.236, -13.646, 21.028], [-8.345, -15.676, 21.028], [-13.98, -13.646, 21.028], [-12.089, -15.676, 21.028], [-8.418, -7.555, 21.028], [-12.163, -7.555, 21.028], [-6.546, -7.555, 23.022], [-10.291, -7.555, 23.022], [-8.4, -9.585, 23.022], [-12.145, -9.585, 23.022], [-10.254, -11.615, 23.022], [-8.363, -13.646, 23.022], [-13.998, -11.615, 23.022], [-12.108, -13.646, 23.022], [-10.217, -15.676, 23.022], [-13.962, -15.676, 23.022]]}, "run_times": ["search of a film's placings with PET-MAD (88 atoms): 65 s on 16 vCPUs (AMD EPYC).", "r²SCAN+rVV10 relaxation of a slab, 5 runs (40 to 88 atoms): 94 to 160 s each on 16 vCPUs (AMD EPYC, Intel Xeon)."]}